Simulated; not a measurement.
{"formula": "Bi2SiO5", "space_group": "C2/c", "property": "refractive index and optical absorption", "method": {"name": "r²SCAN with spin–orbit coupling, by independent particles, with the shift that would give HSE06's gap without the coupling, and without excitons, local fields or phonons", "program": "dft", "known_error": "In our tests it missed 15 measured gaps of compounds of Tl, Pb or Bi by 0.4 eV on average, mostly too low, and eight refractive indices were 4% too high."}, "notes": ["Each transition is smeared by 0.1 eV, which limits how well an onset is placed.", "The remaining notes are on the crystal's structure and ground state.", "With spin–orbit coupling a gap in r²SCAN is usually too narrow, so it needn't be nearer the real one than the gap without."], "caution": "The crystal's structure or ground state is in some doubt; see the notes after the results.", "structure": {"cell": {"a": 14.447, "b": 6.884, "c": 11.095, "beta": 121.52}, "sites": [["Bi", "8f", 0.0471, 0.2461, 0.4877], ["Bi", "8f", 0.1474, 0.109, 0.8406], ["Si", "8f", 0.1802, 0.4176, 0.3211], ["O", "8f", 0.0208, 0.0788, 0.9004], ["O", "8f", 0.0987, 0.5223, 0.1707], ["O", "8f", 0.1269, 0.2117, 0.3286], ["O", "8f", 0.1932, 0.4461, 0.9505], ["O", "8f", 0.1998, 0.1151, 0.6569]], "relaxed_in": "r²SCAN", "starting_structure": "a calculated one from the Alexandria database"}, "values": {"refractive_index_at_long_wavelengths": 2.17, "electronic_permittivity": 4.72, "refractive_index_at_589_nm": 2.26, "refractive_index_at_589_nm_by_polarisation": {"perpendicular to the bc plane": 2.24, "along b": 2.25, "along c": 2.29}, "birefringence_at_long_wavelengths": 0.05, "birefringence_at_589_nm": 0.055, "abbe_number": 18, "onset_of_direct_absorption_at_1_per_μm_eV": 3.79, "onset_above_band_gap_eV": 0.04, "onset_of_direct_absorption_at_10_per_μm_eV": 3.98, "direct_absorption_at_589_nm_per_μm": 0, "efficiency_of_an_ideal_solar_cell_0.5_μm_thick_by_direct_absorption_percent": 0.3}, "ground_state": {"method": "r²SCAN", "program": "dft", "energy_above_hull_meV_per_atom": 49, "magnetic_order": "none"}, "notes_on_the_results": {"notes": ["Every transition is moved up by 0.74 eV, which without the coupling would make the least direct gap 4.27 eV, as in HSE06. The coupling narrows r²SCAN's least direct gap by 0.48 eV, to 3.05 eV, which the shift makes 3.79 eV. It narrows r²SCAN's band gap by 0.47 eV, and the same change turns the 4.22 eV in HSE06 into 3.74 eV.", "The polarisations' onsets lie close together: their spread, from where one reaches 1 per μm to where all do, is 0.01 eV.", "Up to 11 eV, the mean ε₂, smoothed, has peaks of 5.5 at 6.4 eV and 5.2 at 8.2 eV.", "Without the coupling, by the same functional and shift, absorption would reach 1 per μm at 4.27 eV, which is 0.05 eV above its band gap of 4.22 eV; the spread between polarisations would be 0.12 eV; the index at 589 nm would be 2.18; the Abbe number would be 24.4; a film's efficiency would be 0.0%.", "The remaining notes are on the crystal's structure and ground state.", "The crystal's relaxation moved far from the starting structure.", "Another structure of this formula, one from the Materials Project in space group Cmc2_1, lies 38 meV per atom below the crystal.", "Without spin–orbit coupling, a wide gap in r²SCAN of an oxide of Bi is typically within about 10% of the measured edge of absorption."]}, "run_times": {"this_property": ["r²SCAN single point (32 atoms, 24 k-points): 25 s on 4 vCPUs (AMD EPYC).", "HSE06 single point with band energies (32 atoms, 12 k-points, bands at 5 k-points): 1.7 min on 16 vCPUs (Intel Xeon).", "r²SCAN+SOC single point with band energies (32 atoms, 24 k-points, with a search for the band edges over many further k-points): 34 s on 16 vCPUs (AMD EPYC).", "r²SCAN+SOC single point with independent-particle optics (32 atoms, 60 k-points, 480-point k-mesh for the optics, 198 empty bands): 52 min on 32 vCPUs (AMD EPYC).", "r²SCAN single point with independent-particle optics, 2 runs (32 atoms, 99 empty bands): 4.0 min (60 k-points, 480-point k-mesh for the optics) and 4.8 min (45 k-points) on 16 vCPUs (AMD EPYC).", "Together these used 31 vCPU-hours."]}}